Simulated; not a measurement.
{"formula": "Mg2In8Bi", "space_group": "P4/mmm", "property": "electric field gradients and quadrupole couplings", "method": {"name": "r²SCAN", "program": "dft", "known_error": "In our tests on 74 crystals, 83 quadrupole couplings of various elements lay typically 10% from the measured ones, and within 25% four times in five, though small ones can be far off."}, "notes": ["The gradients are for atoms at rest. Vzz is the tensor's principal value of largest size. A coupling is the size of eQVzz/h, for the isotope's tabulated quadrupole moment Q (Stone, IAEA, INDC(NDS)-0833, 2021, and for Bi arXiv:2503.19488). A site's number counts its element's sites in the structure's order. The gradients are calculated with harder PAW data than usual, which can change the gradients at elements other than Bi by about a tenth.", "Spin–orbit coupling is left out, which can move the gradients at and beside In and Bi. In our tests it moved some heavy elements' by next to nothing, and Bi's in Bi₂Se₃ by over half."], "caution": "Some of these results are doubtful; see the notes after them.", "values": {"sites": {"Mg": {"Vzz_1e21_V_per_m2": 0.08, "asymmetry": 0.0, "isotope": "25Mg", "quadrupole_coupling_size_MHz": 0.408, "highest_NQR_line_MHz": 0.122}, "In1": {"Vzz_1e21_V_per_m2": 4.07, "asymmetry": 0.37, "isotope": "115In", "quadrupole_coupling_size_MHz": 75.9, "highest_NQR_line_MHz": 12.5}, "In2": {"Vzz_1e21_V_per_m2": 4.08, "asymmetry": 0.0, "isotope": "115In", "quadrupole_coupling_size_MHz": 76.2, "highest_NQR_line_MHz": 12.7}, "In3": {"Vzz_1e21_V_per_m2": 3.49, "asymmetry": 0.87, "isotope": "115In", "quadrupole_coupling_size_MHz": 65.2, "highest_NQR_line_MHz": 10.2}, "Bi": {"Vzz_1e21_V_per_m2": 26.6, "asymmetry": 0.0, "Vzz_axis": "along c", "isotope": "209Bi", "quadrupole_coupling_size_MHz": 272, "highest_NQR_line_MHz": 45.3}}}, "structure": {"cell": {"a": 4.588, "c": 13.797}, "sites": [["Mg", "2g", 0, 0, 0.3375], ["In", "2e", 0, 0.5, 0.5], ["In", "2h", 0.5, 0.5, 0.332], ["In", "4i", 0, 0.5, 0.1681], ["Bi", "1a", 0, 0, 0]], "relaxed_in": "r²SCAN", "starting_structure": "a calculated one from the Alexandria database"}, "ground_state": {"method": "r²SCAN", "program": "dft", "energy_above_hull_meV_per_atom": 65, "magnetic_order": "none"}, "notes_on_the_results": {"notes": ["By Löwdin's projections, Bi's p orbital along the axis of Vzz holds 0.92 electrons, and the two across it 1.04 each on average. These counts move charge from anions to cations, so they compare only between sites with like neighbours, and to about 0.03 electron. In our tests an imbalance of under 0.2 electron followed the gradient poorly.", "At Mg, In1, In2 and In3, a coarser mesh of k-points may change the gradient by up to a quarter, or by 0.04 × 10²¹ V/m² where it is small.", "Where the asymmetry is near 1, Vzz's sign and axis say little."]}, "run_times": {"this_property": ["r²SCAN single point with electric field gradients (11 atoms, 726 k-points, 800 eV cutoff): 30 s on 16 vCPUs (AMD EPYC).", "r²SCAN single point with electric field gradients (11 atoms, 324 k-points, 800 eV cutoff): 57 s on 4 vCPUs (AMD EPYC).", "r²SCAN single point (11 atoms, 324 k-points): 30 s on 4 vCPUs (AMD EPYC).", "Together these used 14 vCPU-minutes."]}}